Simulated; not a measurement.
{"formula": "Ba4AlNbO8", "space_group": "P2_1/c", "property": "band gap under pressure", "method": {"name": "r²SCAN, from cells of slightly less and more volume with the shape and atoms relaxed, at 0 K", "program": "dft", "known_error": "In our tests of r²SCAN on nine mostly stiff crystals without moments, the gap's dE/d ln V was on average 1.0 eV from the measured one and its dE/dP 7 meV per GPa, though a soft crystal's error per GPa can be many times that."}, "notes": ["The remaining notes are on the crystal's structure and ground state.", "In a wide-gap oxide of Ti, V, Nb, Ta, Mo or W, the gap in r²SCAN is typically 0 to 15% below the measured edge of absorption, by our tests."], "caution": "Some of these results are doubtful; see the notes after them.", "structure": {"cell": {"a": 7.49, "b": 6.034, "c": 20.695, "beta": 98.15}, "sites": [["Ba", "4e", 0.0146, 0.2458, 0.3636], ["Ba", "4e", 0.2074, 0.2244, 0.0462], ["Ba", "4e", 0.3541, 0.7256, 0.2883], ["Ba", "4e", 0.4665, 0.7405, 0.0946], ["Al", "4e", 0.2296, 0.7201, 0.9392], ["Nb", "4e", 0.1556, 0.2404, 0.2111], ["O", "4e", 0.0021, 0.5068, 0.2491], ["O", "4e", 0.0523, 0.7381, 0.3707], ["O", "4e", 0.1536, 0.6952, 0.5128], ["O", "4e", 0.2633, 0.0679, 0.4449], ["O", "4e", 0.2772, 0.0287, 0.6687], ["O", "4e", 0.2833, 0.0105, 0.175], ["O", "4e", 0.3136, 0.2412, 0.7917], ["O", "4e", 0.4241, 0.6487, 0.4196]], "relaxed_in": "r²SCAN", "starting_structure": "a guess, made by putting other elements into another crystal's structure, and relaxing or resizing it with learned potentials"}, "values": {"gap_slope_with_pressure_meV_per_GPa": null, "gap_slope_with_log_volume_eV": null, "least_direct_gap_slope_with_log_volume_eV": null, "hydrostatic_bulk_modulus_GPa": 80.9}, "ground_state": {"method": "r²SCAN", "program": "dft", "energy_above_hull_meV_per_atom": 0, "band_gap_eV": 3.49, "magnetic_order": "none"}, "notes_on_the_results": {"notes": ["With 2% less and more volume (steps of 0.02 in ln V), and the shape and atoms relaxed, the pressure changes by +1.73 and −1.50 GPa, which is a bulk modulus of 80.9 GPa. Each 1% of volume changes a by 0.32%, b by 0.26% and c by 0.45%, and the angles too.", "The r²SCAN gap changes by −29 meV when squeezed and by +43 meV when stretched. Those make no single slope. The squeezed side alone gives a dE/d ln V of 1.45 eV and the stretched side 2.16, and neither counts as a result.", "The least direct gap changes by −23 meV when squeezed and by +40 meV when stretched. Those make no single slope. The squeezed side alone gives a dE/d ln V of 1.15 eV and the stretched side 1.99, and neither counts as a result."]}, "run_times": {"this_property": ["r²SCAN relaxation in a fixed cell, 7 runs (56 atoms, 50 k-points): from 40 s (1 step) to 2.2 min (7 steps) on 16 vCPUs (Intel Xeon), summing to 12 min.", "r²SCAN single point with band energies, 3 runs (56 atoms, 12 k-points, bands at 32 k-points): 18 to 35 s each on 16 vCPUs, summing to 71 s.", "Together these used 3.4 vCPU-hours."]}}